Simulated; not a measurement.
{"formula": "Sr3MgGeN4", "space_group": "Pnna", "property": "orbital make-up of the electronic states", "method": {"name": "r²SCAN, with Löwdin's projections of the states", "program": "our DFT code", "known_error": "In our tests on 61 crystals, our DFT code and VASP agreed within 0.05 eV on a centre and 1 point on a share nine times in ten, but another choice of orbitals often changes a share by 10 to 60% of itself, and typically moves a centre by 0.1 eV, or by 0.3 for an early metal's d and 0.7 for a metal's p."}, "notes": ["Our DFT code projects the states on free atoms' orbitals, made orthogonal by Löwdin's method, and our own script averages over energy, so counts and shares are approximate.", "A shell's centre is the mean energy of the middle 80% of its filled states, over all its element's atoms, and its marks are the means around their 10% and 90% points. Its count includes its share of the bonds, so a formally empty shell has one too.", "What a shell has below the lowest energy that is counted, as in the 2s bands of N, O and F, is left out, so its count can be short.", "Energies are from the valence-band top, and states are counted down to −12 eV, or −17 for Ge 4s. A shell may have gaps between its marks, so its centre is a mean and needn't be a level. Weight in a distant band can pull a mark far out, and the centre too.", "The shares of the highest filled and the lowest empty state are means over any states that are degenerate with them. Those within 0.3 eV can differ, since a flatter band nearby can outweigh that state.", "The empty d shell of Sr is projected on for the shares, and not for the counts.", "The d shell of Sr is wide enough to take in part of the neighbours' states, so its weight in the filled states can be too high.", "The remaining notes are on the crystal's structure and ground state.", "The gap in r²SCAN is typically 20 to 30% too narrow, by our tests."], "caution": "Some of these results are doubtful; see the notes after them.", "structure": {"cell": {"a": 5.94, "b": 10.328, "c": 9.613}, "sites": [["Sr", "4c", 0.25, 0, 0.0925], ["Sr", "8e", 0.1127, 0.1532, 0.4094], ["Mg", "4d", 0.6576, 0.25, 0.25], ["Ge", "4c", 0.25, 0, 0.7681], ["N", "8e", 0.0152, 0.0839, 0.6641], ["N", "8e", 0.1175, 0.6364, 0.6284]], "relaxed_in": "r²SCAN", "starting_structure": "a measured one from the Crystallography Open Database"}, "values": {"filled_shells": {"Ge 4s": {"electrons_per_atom": 1.0, "centre_eV": -9.59, "lower_mark_eV": -14.7, "upper_mark_eV": -5.8}, "Ge 4p": {"electrons_per_atom": 1.2, "centre_eV": -3.2, "lower_mark_eV": -3.6, "upper_mark_eV": -2.6}, "N 2p": {"electrons_per_atom": 4.7, "centre_eV": -1.54, "lower_mark_eV": -3.8, "upper_mark_eV": -0.4}}, "shares_within_0.3_eV_of_the_valence_band_top_percent": {"N 2p": 90, "Sr 4d": 6, "the rest": 4}, "shares_within_0.3_eV_of_the_conduction_band_bottom_percent": {"Sr 4d": 20, "N 2p": 7, "Ge 4s": 2, "the rest": 70}, "shares_of_the_highest_filled_state_percent": {"N 2p": 95, "Sr 4d": 2, "the rest": 4}, "shares_of_the_lowest_empty_state_percent": {"Sr 4d": 18, "N 2p": 3, "Ge 4s": 2, "the rest": 77}}, "ground_state": {"method": "r²SCAN", "program": "our DFT code", "energy_above_hull_meV_per_atom": 0, "magnetic_order": "none"}, "notes_on_the_results": {"notes": ["The rest of the states lies in shells that aren't named, such as most elements' outer s, or in no orbital, as between the atoms. At the conduction-band bottom it is so large that the named shells are a poor description. Most metals' empty p shells aren't projected on, so their neighbours' counts and shares take in part of that weight."]}, "run_times": {"this_property": ["Our DFT code, r²SCAN single point with density of states, 2 runs (36 atoms, 45 k-points, 360-point k-mesh for the density of states): 72 to 77 s each on 16 vCPUs (AMD EPYC).", "Of these, the runs added for the analysis of the shells (methods run: r²SCAN) used 21 vCPU-minutes.", "Of these, the runs added for the analysis of the band edges (methods run: r²SCAN) used 19 vCPU-minutes.", "A calculation may also rest on runs that weren't added for it."]}}